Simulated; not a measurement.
{"formula": "Ca6GeO8", "space_group": "Fm-3m", "property": "effective masses", "method": {"name": "r²SCAN without spin–orbit coupling or phonons, as the bare bands' conductivity masses, averaged over each edge's carriers at 300 K", "program": "The DFT code and BoltzTraP2 26.3.1", "known_error": "In our tests against HSE06 with spin–orbit coupling, r²SCAN's mean masses were 8% off for the electrons of 12 semiconductors and 13% off for the holes of nine, which were mostly too light."}, "notes": ["The distance to the next band is the least at one k-point, among the states within 0.1 eV of the edge.", "The remaining notes are on the crystal's structure and ground state.", "The gap in r²SCAN is typically 20 to 30% too narrow, by our tests."], "structure": {"cell": {"a": 9.4}, "sites": [["Ca", "24d", 0, 0.25, 0.25], ["Ge", "4a", 0, 0, 0], ["O", "8c", 0.25, 0.25, 0.25], ["O", "24e", 0.2092, 0, 0]], "relaxed_in": "r²SCAN", "starting_structure": "a calculated one from the Alexandria database"}, "values": {"electron_mass_mₑ": 0.43, "electron_density_of_states_mass_mₑ": 0.43, "effective_density_of_conduction_states_at_300_K_per_cm3": 7e+18, "conduction_bottom_at": "Γ", "distance_to_the_next_conduction_band_eV": 1.65, "hole_mass_mₑ": 2.0, "hole_density_of_states_mass_mₑ": 7.8, "effective_density_of_valence_states_at_300_K_per_cm3": 5.5e+20, "valence_top_at": "X", "distance_to_the_next_valence_band_eV": 0.0}, "ground_state": {"method": "r²SCAN", "program": "dft", "energy_above_hull_meV_per_atom": 71, "magnetic_order": "none"}, "notes_on_the_results": {"notes": ["Two bands meet at the valence top."]}, "run_times": {"this_property": ["r²SCAN single point with band energies (15 atoms, 4×4×4 k-mesh, bands at 20 k-points): 10 s on 4 vCPUs (AMD EPYC).", "r²SCAN single point with band energies, 4 runs (15 atoms, 4×4×4 k-mesh): from 7 s (bands at 120 k-points) to 17 s (bands at 320 k-points) on 16 vCPUs (AMD EPYC), summing to 47 s.", "BoltzTraP2, band interpolation and Boltzmann transport (15 atoms, 7 bands, 257 irreducible k-points): 5 s on 4 vCPUs (Intel Xeon).", "Together these used 14 vCPU-minutes."]}}